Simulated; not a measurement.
{"formula": "Ba2Gd2O5", "space_group": "P4mm", "property": "surface energy and band edges", "of": {"face": "(1 0 2)", "terminations": ["O, with O at 1.02 Å and BaGd2O at 1.49 Å beneath it as cut", "O, with O at 0.42 Å and Ba at 1.22 Å beneath it as cut"]}, "method": {"name": "r²SCAN on a slab", "program": "dft"}, "notes": ["The cut parts a slightly buckled plane of atoms, and a face that ends in the whole plane can have very different values.", "The cut breaks 12.7 Ba–O (2.66 to 3.18 Å) and 5.4 Gd–O (2.15 to 2.30 Å) bonds per nm², for the two new faces together.", "The slab's two sides differ, so its energy and stress are their means, and any pair of numbers is in the order of the terminations.", "The slab is bare and stoichiometric. A learned potential (PET-OMat, with Tb for Gd) chose its cut and starting positions, from which r²SCAN relaxed it, with its middle held.", "The remaining notes are on the crystal's structure and ground state.", "The gap in r²SCAN is typically 20 to 30% too narrow, by our tests.", "r²SCAN can choose the wrong magnetic order, or give one to a crystal that really has none."], "caution": "Some of these results are doubtful; see the notes after them.", "values": {"mean_surface_energy_J_per_m2": null, "ionisation_energy_eV": null, "electron_affinity_eV": null}, "structure": {"cell": {"a": 4.452, "c": 8.591}, "sites": [["Ba", "1a", 0, 0, 0], ["Ba", "1a", 0, 0, 0.4594], ["Gd", "1b", 0.5, 0.5, 0.1974], ["Gd", "1b", 0.5, 0.5, 0.6958], ["O", "1b", 0.5, 0.5, 0.9467], ["O", "2c", 0.5, 0, 0.2131], ["O", "2c", 0.5, 0, 0.6284]], "relaxed_in": "r²SCAN", "starting_structure": "a calculated one from the Alexandria database", "slab": {"atoms": 108, "thickness_A": 18.5, "surface_cell": {"a": 8.9, "b": 12.37, "gamma": 90.0}}}, "ground_state": {"method": "r²SCAN", "program": "dft", "energy_above_hull_meV_per_atom": 105, "magnetic_order": "antiferromagnetic"}, "notes_on_the_results": {"notes": ["More than 3.5 Å below the face, neighbouring atoms move 0.9 Å against each other as the slab relaxes, so it may no longer be a piece of this crystal. So its figures are unreliable, and none is given as a value.", "The remaining notes are on the crystal's structure and ground state.", "Another structure of this formula, one built by analogy in space group Pbam, lies 55 meV per atom below the crystal."], "on_the_method": {"known_error": "None applies, since it gives no value."}}, "run_times": {"this_property": ["The learned potential PET-OMat, first guess at the structure, which DFT may not use (18 atoms): 12 s on 4 vCPUs (Intel Xeon).", "The learned potential PET-OMat, screening and relaxations of candidate slabs, 5 runs: from 65 s (at most 96 atoms, 1 face) to 5.5 min (at most 96 atoms, 10 faces) on 16 vCPUs, summing to 15 min.", "r²SCAN single point, 18 runs (spin-polarised): from 15 s (36 atoms, 3×3×3 k-mesh) to 14 min (108 atoms, 35 k-points, cell with vacuum) on 16 vCPUs (AMD EPYC), summing to 64 min.", "r²SCAN single point (18 atoms, 63 k-points, spin-polarised): 55 s on 4 vCPUs (AMD EPYC).", "r²SCAN single point (90 atoms, 49 k-points, spin-polarised, cell with vacuum): 13 min on 32 vCPUs (AMD EPYC).", "r²SCAN single point, 2 runs (18 atoms, spin-polarised): 17 s (54 k-points) and 30 s (48 k-points) on 4 vCPUs.", "r²SCAN relaxation in a fixed cell, 4 runs (4 k-points, spin-polarised, cell with vacuum): from 58 s (54 atoms, 6 steps) to 16 min (108 atoms, 20 steps) on 16 vCPUs (AMD EPYC), summing to 24 min.", "r²SCAN single point with band energies, 2 runs (spin-polarised, cell with vacuum): 5.5 min (90 atoms, 9 k-points, bands at 16 k-points) and 11 min (108 atoms, 12 k-points, bands at 14 k-points) on 16 vCPUs (AMD EPYC).", "r²SCAN single point with band energies (18 atoms, 32 k-points, bands at 1 k-point, spin-polarised): 17 s on 4 vCPUs (Intel Xeon).", "HSE06 single point (18 atoms, 32 k-points, spin-polarised): 32 s on 16 vCPUs (AMD EPYC).", "HSE06 single point (54 atoms, 4 k-points, spin-polarised, cell with vacuum): 4.0 min on 16 vCPUs (AMD EPYC).", "Together these used 40 vCPU-hours.", "These runs were for 5 cuts of its faces together."]}}